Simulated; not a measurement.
{"property": "binding energies and charge levels of a defect pair", "host": "germanium", "formula": "Ge", "space_group": "Fd-3m", "defect": "Sb on a site of Ge next to an interstitial F", "symbol": "Sb_Ge–F_i", "method": "The defects' values and the gaps are calculated by DFT, and not measured. The main ones are the hybrid HSE06's, with r²SCAN's beside them where those were obtained. The program is the DFT code, a plane-wave PAW code, at 420 eV, with one mean-value k-point in each supercell. In every functional the cell is held at r²SCAN's lattice, and the host's sites and the distances between them are r²SCAN's. At each charge r²SCAN relaxed many starts in the small cell (sites, bonds made or broken, spins and random moves), and the best of those in the main cell. HSE06 then relaxed the best few at the charges that might be stable, with further starts where a carrier might settle on one atom. In the main cell the lowest states' energies add r²SCAN's change from that k-point to a 2×2×2 mesh. Charged cells have Kumagai and Oba's correction (Phys. Rev. B 89, 195205), by our own code, with the static permittivity. Band edges are the perfect crystal's in the same functional, a hybrid's from a coarse mesh plus r²SCAN's change to a fine one, and they aren't shifted to the measured gap. As a check of the size, r²SCAN's lowest structures were relaxed again in the large cell. There is no spin–orbit coupling, dispersion term or vibrational energy. Each run's spin is collinear and fixed. Open shells with no net spin were tried only on dangling bonds in a covalent crystal, or where some moments had turned over by themselves. Holes on separate anions were mostly tried only with parallel spins, so their net spin is undecided.", "known_error": "Against 60 measured levels of pairs, most of them in Si and none a deep one in an oxide, this method's HSE06 missed by 0.09 eV on average and by at most 0.42, so close levels or spins may be in the wrong order, and 14 of the 60 came out metastable or at or beyond a band's edge. Against 18 measured binding energies HSE06 missed by 0.21 eV on average and by at most 0.74, nearly always binding too strongly. Other functionals' values weren't checked against measurements. Levels in wide-gap oxides and nitrides are probably less sure, since they move with the share of exact exchange. The large cell moved about 95% of r²SCAN's levels and bindings by 0.09 eV or less, though it tends to move a layered host's further. Searching 61 defects again, with three times the random moves, found a lower state in HSE06 for 5 of them, by 0.2 to 0.5 eV, and at 7 of 183 stable charges.", "definitions": "The two parts are nearest neighbours of their kinds of site, and an interstitial lies beside its partner or on an atom beside it. A binding energy is the separate parts' energy less the pair's, so it's positive where they attract. At a fixed charge the parts share it in the cheapest way that their counted states allow, which may leave a hole (h⁺) or an electron (e⁻) to the crystal. At a given Fermi level each has its own stable charge, and electrons come and go at that level. A neutral defect is the lowest of its neutral state and its charged ones with their carriers given to the crystal, at the band's edge or self-trapped. Each charge has the lowest sites, shape and spin that were found for it, so a level may join states on unlike sites. Levels are thermodynamic. Stable charges, structures and unlabelled values are HSE06's. A level at or just beyond an edge is of a localised state, and may lie inside the real gap, above all where HSE06's is too narrow. Another functional's values are for the same charges, from its own valence band, and may lie outside its own gap. They're left out where no such state was obtained in it, or its lowest isn't counted. A state isn't counted if a carrier has over 30% of its weight spread on the far half of the atoms, so shallow, hydrogen-like levels are missing, and such a donor or acceptor shows as charged across the gap. Nor is one in which the host breaks down at an extreme charge, by joining its anions with more holes than the parts bring or by further atoms leaving their sites, though most that have a milder charge's shape do count, as do most pairs with v_O at +2. Such states weren't searched in full. A state's energy is its cell's less the perfect cell's, with its electrons exchanged at the valence band's top and no reservoir for its atoms. Its nearest atoms are in Å from its middle. An atom's moment is the spin in its share of the cell, which can be a neighbour's dangling bond's. A small v is a vacancy.", "notes_with_values_in_HSE06_unless_they_name_another_method": [], "band_gap_eV": {"HSE06": 0.75, "r2SCAN": 0.35}, "binding_energies": {"at_fixed_charge": [{"reaction": "Sb_Ge(+1) + F_i(-1) → Sb_Ge–F_i(0)", "binding_eV": {"HSE06": 0.41, "r2SCAN": 0.41, "r2SCAN_in_the_large_cell": 0.41}}], "by_fermi_level_in_HSE06": [{"fermi_level": "the valence band's top", "reaction": "Sb_Ge(+1) + F_i(+1) + 2 e⁻ → Sb_Ge–F_i(0)", "binding_eV": {"HSE06": 0.17}}, {"fermi_level": "mid-gap", "reaction": "Sb_Ge(+1) + F_i(-1) → Sb_Ge–F_i(0)", "binding_eV": {"HSE06": 0.41}}, {"fermi_level": "the conduction band's bottom", "reaction": "Sb_Ge(+1) + F_i(-1) → Sb_Ge–F_i(0)", "binding_eV": {"HSE06": 0.41}}], "between_neutral_defects_in_HSE06": {"binding_eV": {"HSE06": 1.16}, "with_their_carriers_in_the_crystal": ["Sb_Ge(+1)", "F_i(-1)"]}}, "stable_charges_in_HSE06": [0], "charge_transition_levels": [], "parts_alone": {"Sb_Ge": {"stable_charges_in_HSE06": [1], "charge_transition_levels": []}, "F_i": {"stable_charges_in_HSE06": [1, -1], "charge_transition_levels": [{"transition": "(+1/-1)", "above_valence_band_eV": {"HSE06": 0.12, "r2SCAN": -0.09, "r2SCAN_in_the_large_cell": -0.08}, "below_conduction_band_in_HSE06_eV": 0.63}]}}, "states": [{"method": "HSE06, with r²SCAN's change to the finer mesh in its energy", "charge": 2, "stable_for_fermi_levels_eV": null, "net_spin_μB": 0, "structure": "One F lies between the sites, with 2 Ge at 1.89 to 1.91 Å. One Sb lies on a 4-fold site of Ge, with 4 Ge at 2.60 to 2.64 Å and 1 F at 3.11 Å. Those two atoms are 3.11 Å apart. Of the host's other atoms, these have drawn apart: Ge–Ge from 2.46 to 3.73 Å.", "energy_eV": {"HSE06": -2999.144}, "of_which_Kumagai_Oba_correction_eV": 0.368}, {"method": "HSE06, with r²SCAN's change to the finer mesh in its energy", "charge": 0, "stable_for_fermi_levels_eV": [0.0, 0.75], "net_spin_μB": 0, "structure": "One F lies between the sites, with 1 Sb at 2.32 Å and 9 Ge at 2.50 to 2.93 Å. One Sb lies on a 4-fold site of Ge, with 1 F at 2.32 Å and 4 Ge at 2.63 to 2.64 Å. Those two atoms are 2.32 Å apart.", "energy_eV": {"HSE06": -2999.621}, "of_which_Kumagai_Oba_correction_eV": 0, "nearest_atoms": ["F 0.67 0.67 -0.67", "Sb -0.67 -0.67 0.67", "Ge 2.16 -0.68 -2.16", "Ge 2.16 2.16 0.68", "Ge -0.68 2.16 -2.16", "Ge 0.81 -2.25 -0.81", "Ge 0.81 0.81 2.25", "Ge -2.25 0.81 -0.81", "Ge -2.19 -2.19 2.19", "Ge 3.58 0.72 -0.72", "Ge 0.72 0.72 -3.58", "Ge 0.72 3.58 -0.72"], "next_state_found": {"method": "HSE06, with r²SCAN's change to the finer mesh in its energy", "higher_by_eV": {"HSE06": 0.12}, "net_spin_μB": 0, "structure": "One F lies between the sites, with 9 Ge at 2.42 to 2.90 Å and 1 Sb at 2.83 Å. One Sb lies on a 4-fold site of Ge, with 4 Ge at 2.62 to 2.63 Å and 1 F at 2.83 Å. Those two atoms are 2.83 Å apart."}}], "search": {"charges_tried": [-2, -1, 0, 1, 2, 3, 4], "r2SCAN_relaxations_in_the_small_cell": 432, "r2SCAN_relaxations_in_the_main_cell": 30, "HSE06_relaxations": 6}, "host_crystal": {"lattice": "relaxed in r²SCAN", "primitive_cell_Å": ["0.0000 2.8377 -2.8377", "-2.8373 -2.8377 0.0000", "0.0000 2.8377 2.8377"], "atoms_Å": ["Ge -2.1280 0.7094 -2.1283", "Ge -0.7093 2.1283 2.1283"], "static_permittivity_in_r2SCAN_xx_yy_zz": [17.6, 17.6, 17.6], "supercells": {"small": {"atoms": 64, "nearest_image_Å": 11.3}, "main": {"atoms": 216, "nearest_image_Å": 17.0, "matrix": [[3, 6, 3], [3, 0, 3], [3, 0, -3]], "k_point": [0.23, -0.23, -0.25]}, "large": {"atoms": 440, "nearest_image_Å": 23.7}}}, "run_times": ["search of many r²SCAN relaxations, four at a time, in the small cell, 11 runs (64 to 65 atoms): 1,153 to 3,068 s each on 16 vCPUs (AMD EPYC).", "r²SCAN relaxation, in the main cell: 79 s on 32 vCPUs (AMD EPYC).", "r²SCAN relaxation, in the main cell, 30 runs: 6 to 15 s each on one H100.", "HSE06 band edges, in the primitive cell (2 atoms): 10 s on 32 vCPUs (AMD EPYC).", "r²SCAN band edges, in the primitive cell, 2 runs (2 atoms): 6 to 20 s each on 32 vCPUs (AMD EPYC).", "HSE06 relaxation, in the main cell, 7 runs: 16 to 24 s each on one H100.", "r²SCAN single point, in the main cell on 2×2×2 k-points: 239 s on 32 vCPUs (AMD EPYC).", "r²SCAN single point, in the main cell on 2×2×2 k-points, 13 runs: 11 to 21 s each on one H100.", "r²SCAN single point, in the main cell, 4 runs: 5 s each on one H100.", "r²SCAN relaxation, in the large cell, 2 runs: 14 to 19 s each on one H100."]}